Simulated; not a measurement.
{"formula": "Sr7Zr(BO3)6", "space_group": "R-3", "property": "Seebeck coefficient against doping and temperature", "of": {"carriers": "holes"}, "method": {"name": "Boltzmann equation at a constant relaxation time, on r²SCAN's bands with spin–orbit coupling", "program": "The DFT code and BoltzTraP2 26.3.1", "known_error": "In our only tests with gaps over 1 eV in r²SCAN, on three oxides and TiCoSb, whose gaps reach 2.2 eV, it fell short of all 14 measured coefficients, typically by a third."}, "notes": ["BoltzTraP2 interpolated the bands from 48 k-points that symmetry leaves distinct, and misses further points near the edges by about 2 meV.", "Each mass is that of one parabolic band with as many holes and the same conductivity or Seebeck coefficient.", "The values without an axis are for grains of all orientations side by side.", "While one sign of carrier conducts, the coefficient depends on how the relaxation time changes with energy, and not on its length. The second set of values has scattering in proportion to the density of states, which in doped crystals missed measurements by more, nearly always falling short, and sometimes had the wrong sign.", "Doping only moves the Fermi level in the static crystal's bands, which is crude at 10²¹ per cm³. Phonon drag and polarons are left out, and whether the crystal can be so doped or so heated isn't calculated.", "The remaining notes are on the crystal's structure and ground state.", "The gap in r²SCAN is typically 20 to 30% too narrow, by our tests."], "caution": "Some of these results are doubtful; see the notes after them.", "values": {"net_doping_per_cm3": [1e+18, 1e+19, 1e+20, 1e+21], "seebeck_coefficient_microvolt_per_K": {"300 K": [763, 564, 365, 162], "600 K": [813, 614, 416, 217], "900 K": [847, 649, 451, 252]}, "seebeck_coefficient_with_scattering_by_density_of_states_microvolt_per_K": {"300 K": [768, 570, 371, 167], "600 K": [809, 611, 412, 212], "900 K": [850, 652, 454, 256]}, "seebeck_coefficient_by_axis_microvolt_per_K": {"a": {"300 K": [768, 570, 371, 169], "600 K": [824, 626, 427, 229], "900 K": [859, 660, 462, 264]}, "c": {"300 K": [759, 560, 361, 156], "600 K": [802, 604, 405, 205], "900 K": [835, 637, 439, 240]}}, "conductivity_over_relaxation_time_1e18_per_ohm_m_s": {"300 K": [0.003, 0.03, 0.3, 2.7], "600 K": [0.0018, 0.018, 0.18, 1.7], "900 K": [0.0013, 0.013, 0.13, 1.2]}, "conductivity_over_relaxation_time_by_axis_1e18_per_ohm_m_s": {"a": {"300 K": [0.002, 0.02, 0.2, 1.8], "600 K": [0.0013, 0.013, 0.13, 1.2], "900 K": [0.00099, 0.0099, 0.098, 0.94]}, "c": {"300 K": [0.0049, 0.049, 0.49, 4.4], "600 K": [0.0029, 0.029, 0.28, 2.6], "900 K": [0.0019, 0.019, 0.19, 1.8]}}, "fermi_level_below_the_valence_band_top_eV": {"300 K": [-0.19, -0.13, -0.07, 0.0], "600 K": [-0.42, -0.3, -0.18, -0.05], "900 K": [-0.66, -0.49, -0.31, -0.12]}, "conductivity_mass_in_electron_masses": {"300 K": [9.4, 9.4, 9.5, 10], "600 K": [15, 15, 16, 17], "900 K": [22, 22, 22, 23]}, "seebeck_mass_in_electron_masses": {"300 K": [8.1, 8.0, 7.9, 6.8], "600 K": [5.9, 5.9, 5.9, 5.6], "900 K": [5.2, 5.2, 5.1, 5.0]}, "highest_power_factor_over_relaxation_time_1e10_W_per_m_K2_s": {"300 K": 7.3, "600 K": 7.9, "900 K": 7.7}, "doping_at_that_power_factor_per_cm3": {"300 K": 7e+20, "600 K": 1e+21, "900 K": 1e+21}, "seebeck_coefficient_at_that_power_factor_microvolt_per_K": {"300 K": 193, "600 K": 217, "900 K": 252}, "gap_of_these_bands_eV": 4.68}, "structure": {"cell": {"a": 12.511, "c": 9.448}, "sites": [["Sr", "3a", 0, 0, 0], ["Sr", "18f", 0.0415, 0.4618, 0.3177], ["Zr", "3b", 0, 0, 0.5], ["B", "18f", 0.055, 0.1997, 0.2426], ["O", "18f", 0.0093, 0.7441, 0.7973], ["O", "18f", 0.0423, 0.1575, 0.3837], ["O", "18f", 0.0501, 0.8678, 0.1564]], "relaxed_in": "r²SCAN", "starting_structure": "a calculated one from the Materials Cloud three-dimensional crystals database, as copied in the data set Massive Atomic Diversity"}, "ground_state": {"method": "r²SCAN", "program": "dft", "energy_above_hull_meV_per_atom": 0, "magnetic_order": "none"}, "notes_on_the_results": {"notes": ["The holes are so heavy that they may hop rather than move in bands, which the calculation assumes.", "The bands have a gap of 4.68 eV, against a gap of 4.68 eV without spin–orbit coupling.", "Within 0.3 eV of their top, the valence bands have maxima at the zone-boundary point k = (0.5, 0.5, 0) (one valley), at the zone-boundary point k = (0, 1, 0.5) (one valley, 0.03 eV lower), at a point near k = (0, 0, 0.45) (2 valleys, 0.12 eV lower) and at a point near k = (0, 0, 0.8) (2 valleys, 0.21 eV lower). Here k is in the reciprocal axes of the conventional cell. Valleys with a barrier of under 15 meV between them count as one.", "The highest power factor is sought among the dopings of 10¹⁷ to 10²¹ per cm³ that give the coefficient the carriers' own sign, and leave the Fermi level within 0.5 eV of the gap. At 600 and 900 K it is still rising at one of those limits."]}, "run_times": {"this_property": ["r²SCAN+SOC single point with band energies, 2 runs (32 atoms, 3×3×3 k-mesh): 24 s (bands at 19 k-points) and 58 s (bands at 65 k-points) on 16 vCPUs (AMD EPYC).", "BoltzTraP2, band interpolation and Boltzmann transport (32 atoms, 21 bands, 48 irreducible k-points): 5 s on 4 vCPUs (AMD EPYC).", "BoltzTraP2, band interpolation and search for valleys (32 atoms, 21 bands, 48 irreducible k-points): 2 s on 4 vCPUs (AMD EPYC).", "Together these used 22 vCPU-minutes."]}}